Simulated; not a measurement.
{"formula": "CrSnAsO6", "space_group": "P4_2nm", "property": "electronic permittivity and Born charges", "method": {"name": "HSE06 perturbation theory, with the ions held, on the structure from r²SCAN+U (U = 1 eV on Cr), in its magnetic order and averaged over that order's domains", "program": "dft", "known_error": "In our tests of HSE06 on 15 magnetic insulators, beside four in which it gave no value or didn't finish, the electronic permittivity was typically 6% from the measured one, and no crystal's mean error was much over 10%, except in two compounds of Eu, whose values were 20 and 51% too high."}, "notes": ["The indices and the reflectance, at normal incidence, hold well below the gap and above the vibrations, and the polarisability is by Clausius and Mossotti's relation. A single permittivity is a mean over directions, and the single index and the reflectance follow from the mean electronic permittivity. The principal indices are listed lowest first, and the birefringence is their spread.", "Tensors have x along a and y in the plane of a and b, and a Born tensor is that of the atom at its site's listed position, with a row for each direction of the field. An element's sites are numbered in the structure's order.", "The structure's stability wasn't tested in HSE06.", "The values leave out spin–orbit coupling.", "The remaining notes are on the crystal's structure and ground state.", "In our tests on oxides, the gap in r²SCAN with a U missed measured ones by 0.5 eV on average, and was about as often too wide as too narrow.", "r²SCAN+U can choose the wrong magnetic order, or give one to a crystal that really has none."], "values": {"electronic_permittivity": 4.3, "refractive_index": 2.07, "principal_refractive_indices": [2.029, 2.029, 2.156], "birefringence": 0.127, "reflectance_below_the_gap": 0.122, "electronic_polarisability_Å3_per_formula_unit": 11.6, "electronic_permittivity_tensor": [[4.12, 0, 0], [0, 4.12, 0], [0, 0, 4.65]], "born_charges_e": [{"site": "Cr", "mean": 3.37, "tensor": [[3.19, -0.55, 0], [-0.55, 3.19, 0], [0, 0, 3.73]]}, {"site": "Sn", "mean": 4.39, "tensor": [[4.27, -0.45, 0], [-0.45, 4.27, 0], [0, 0, 4.62]]}, {"site": "As", "mean": 5.07, "tensor": [[5.0, -0.77, 0], [-0.77, 5.0, 0], [0, 0, 5.21]]}, {"site": "O1", "mean": -2.14, "tensor": [[-1.97, -0.67, -0.05], [-0.67, -1.97, -0.05], [0.1, 0.1, -2.47]]}, {"site": "O2", "mean": -2.13, "tensor": [[-2.11, -0.83, 0.2], [-0.83, -2.11, 0.2], [0.17, 0.17, -2.19]]}, {"site": "O3", "mean": -2.14, "tensor": [[-2.16, -0.96, -0.13], [-0.96, -2.16, -0.13], [-0.2, -0.2, -2.12]]}]}, "structure": {"cell": {"a": 4.548, "c": 8.997}, "sites": [["Cr", "2a", 0, 0, 0], ["Sn", "2a", 0, 0, 0.3315], ["As", "2a", 0, 0, 0.6657], ["O", "4c", 0.1824, 0.1824, 0.8229], ["O", "4c", 0.1912, 0.1912, 0.5134], ["O", "4c", 0.2111, 0.2111, 0.1623]], "relaxed_in": "r²SCAN+U (U = 1 eV on Cr)", "starting_structure": "a calculated one from the Alexandria database"}, "ground_state": {"method": "r²SCAN+U", "program": "dft", "energy_above_hull_meV_per_atom": 28, "magnetic_order": "antiferromagnetic"}, "run_times": {"this_property": ["HSE06 single point (36 atoms, 12 k-points, spin-polarised): 1.7 min on 16 vCPUs (Intel Xeon).", "HSE06 DFPT permittivity and Born charges with their ground state (36 atoms, 12 k-points, further k-points of its own for the field's response, spin-polarised): 12 min on 32 vCPUs (Intel Xeon).", "Together these used 6.7 vCPU-hours."]}}